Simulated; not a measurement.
{"material": "AuGa on 4H-SiC(0001)", "family": "contacts to silicon carbide", "design": {"semiconductor": "4H-SiC", "face": "(0001)", "contact": "AuGa"}, "name": "AuGa on 4H-SiC(0001)", "semiconductor": "4H-SiC", "semiconductor_face": "(0001)", "contact": "AuGa", "contact_structure": "relaxed from COD 9008926", "contact_space_group": "Pnma", "spin": "none, so any magnetic order is left out", "terminating_element": null, "segregated_element": null, "method": "Periodic cells of alternating semiconductor and contact, each with two interfaces and its own orientation of the contact, which takes the strain. The learned potential PET-MAD chose each cell's endings and arrangement. Our DFT code then relaxed all but the semiconductor's middle in r²SCAN (PAW, 480 eV). A barrier joins r²SCAN's Fermi level to the bulk's HSE06 band edges through the electrostatic potential in that middle, with spin–orbit coupling in the valence edge. It is the named face's, and the interface energy is the mean of that face's and the opposite one's. The interface energy is against the bulk semiconductor and the strained contact, whose strain energy is the learned potential's, at the chemical potentials given, which are in the middle of any range that is left free, and against the pure element for any added atoms. That with no reservoir has each cell at the potentials that favour it least, of those that the two crystals allow. A relaxation has settled once its forces are under 0.12 eV/Å and the next step promises under 0.03 eV, or once they are under 0.35 eV/Å and two steps have gained under 0.03 eV.", "check_against_measurements": {"summary": "This method failed its comparison with measurements on such contacts. Against 8 published barriers of cleanly laid or reacted contacts on bare 6H-SiC, it was 0.39 eV off (root mean square), and 0.18 eV too high on average. Seven more, on oxygen-covered 3C-SiC, were 0.71 eV too low. Over all 15, the difference between two contacts was 0.51 eV off, which is worse than the 0.41 eV of predicting none, and had the right sign in only 12 of 23 pairs that differ by 0.2 eV or more. Most compounds, and interface energies, are unchecked. The calculated gaps are 0.11 to 0.14 eV under the measured ones in Hara's thesis (Kyoto University). So these values are this method's, and aren't known to be a real contact's.", "properties": {}}, "notes": ["on this polar face the barrier is rough, as the potential's slope in the semiconductor's middle is followed in a straight line to the face", "every interface is clean and at 0 K; the search lets the outer 3 to 4 Å of each crystal mix, which for a reactive metal can take up most or all of the contact, as that may be only 11 Å thick", "the search is short and can miss the lowest arrangement, and the barriers have no image lowering or band bending", "the k-mesh is shifted to leave out the zone's centre, so states at a band's very edge aren't sampled; a negative barrier means that the Fermi level lies in the band, and its size is rough", "VASP supplied the band edges' small steps from the k-mesh to the true extrema, and the spin–orbit shift", "the search could add or remove outer atoms, so the element that meets the contact needn't be the one that usually ends this face"], "electron_barrier_eV": 1.41, "hole_barrier_eV": 1.72, "hse06_band_gap_eV": 3.14, "interface_energy_J_per_m2": 1.56, "interface_energy_with_no_reservoir_J_per_m2": 1.68, "values_are": "means over the cells", "cells_without_a_result": 0, "barrier_standard_error_eV": 0.19, "barrier_standard_error_is": "from the 0.27 eV by which such a contact's cells usually scatter", "chemical_potentials_against_the_elements_eV": {"Si": -0.36, "C": -0.36, "Au": -0.22, "Ga": -0.22}, "cells": [{"contact_face": "(100)", "contact_strains_percent": [-1.5, -3.1], "area_angstrom2": 65.5, "formula": "C72Au30Ga36Si72", "electron_barrier_eV": 1.27, "hole_barrier_eV": 1.86, "interface_energy_J_per_m2": 1.49, "rough_electron_barrier_at_the_opposite_face_eV": 2.05, "k_mesh": [4, 4, 1], "largest_force_eV_per_angstrom": 0.106, "relaxation_settled": true, "thickest_mixed_layer_angstrom": 0.0, "contact_atoms": 66, "contact_atoms_over_3.6_angstrom_from_the_semiconductors": 50, "structure_from_the_learned_potential": {"lattice_angstrom": [[6.152, 0.0, 0.0], [0.0, 10.655, 0.0], [0.229, 0.152, 41.004]], "species": ["Ga", "Ga", "Ga", "Au", "Au", "Au", "Au", "Au", "Au", "Ga", "Ga", "Ga", "Ga", "Ga", "Ga", "C", "C", "C", "C", "C", "C", "C", "C", "Si", "Si", "Si", "Si", "Si", "Si", "Si", "Si", "C", "C", "C", "C", "C", "C", "C", "C", "Si", "Si", "Si", "Si", "Si", "Si", "Si", "Si", "C", "C", "C", "C", "C", "C", "C", "C", "Si", "Si", "Si", "Si", "Si", "Si", "Si", "Si", "C", "C", "C", "C", "C", "C", "C", "C", "Si", "Si", "Si", "Si", "Si", "Si", "Si", "Si", "C", "C", "C", "C", "C", "C", "C", "C", "Si", "Si", "Si", "Si", "Si", "Si", "Si", "Si", "C", "C", "C", "C", "C", "C", "C", "C", "Si", "Si", "Si", "Si", "Si", "Si", "Si", "Si", "C", "C", "C", "C", "C", "C", "C", "C", "Si", "Si", "Si", "Si", "Si", "Si", "Si", "Si", "C", "C", "C", "C", "C", "C", "C", "C", "Si", "Si", "Si", "Si", "Si", "Si", "Si", "Si", "C", "C", "C", "C", "C", "C", "C", "C", "Si", "Si", "Si", "Si", "Si", "Si", "Si", "Si", "Ga", "Ga", "Ga", "Ga", "Ga", "Ga", "Au", "Au", "Au", "Au", "Au", "Au", "Ga", "Ga", "Ga", "Ga", "Ga", "Ga", "Au", "Au", "Au", "Au", "Au", "Au", "Ga", "Ga", "Ga", "Ga", "Ga", "Ga", "Au", "Au", "Au", "Au", "Au", "Au", "Ga", "Ga", "Ga", "Ga", "Ga", "Ga", "Au", "Au", "Au", "Au", "Au", "Au", "Ga", "Ga", "Ga"], "cartesian_positions_angstrom": [[0.419, 9.313, -14.916], [0.405, 6.65, -14.924], [5.899, 2.662, -14.748], [3.985, 9.514, -14.164], [3.984, 6.459, -14.154], [1.566, 4.586, -14.059], [1.576, 0.731, -14.083], [1.228, 7.963, -12.679], [4.734, 2.661, -12.492], [5.93, 0.257, -12.385], [5.93, 5.058, -12.349], [4.816, 7.997, -12.333], [1.822, 2.649, -12.362], [3.312, 0.372, -12.278], [3.3, 4.948, -12.266], [1.527, 7.983, -10.464], [6.141, 0.004, -10.396], [4.616, 7.992, -10.375], [6.138, 5.318, -10.361], [1.546, 2.66, -10.365], [3.078, 0.018, -10.35], [3.079, 5.305, -10.342], [4.607, 2.668, -10.289], [1.532, 9.753, -9.853], [3.057, 7.104, -9.847], [0.014, 7.101, -9.803], [4.613, 9.771, -9.777], [0.001, 1.776, -9.772], [1.53, 4.435, -9.77], [4.615, 4.435, -9.712], [3.075, 1.783, -9.722], [3.069, 7.105, -7.915], [1.534, 9.762, -7.915], [0.0, 7.101, -7.893], [4.614, 9.766, -7.881], [1.532, 4.435, -7.869], [0.004, 1.771, -7.867], [4.612, 4.44, -7.834], [3.072, 1.776, -7.84], [3.069, 8.876, -7.271], [0.004, 8.876, -7.265], [1.539, 6.219, -7.261], [4.608, 6.227, -7.256], [1.535, 0.873, -7.248], [4.617, 0.884, -7.24], [0.001, 3.546, -7.232], [3.07, 3.552, -7.227], [3.074, 8.878, -5.361], [0.003, 8.878, -5.357], [4.616, 0.884, -5.342], [3.074, 3.552, -5.334], [1.538, 0.882, -5.346], [0.002, 3.55, -5.337], [4.614, 6.22, -5.352], [1.539, 6.216, -5.355], [4.614, 9.761, -4.733], [1.539, 9.763, -4.73], [0.001, 1.772, -4.725], [4.614, 4.442, -4.727], [3.076, 1.772, -4.726], [1.538, 4.442, -4.724], [0.001, 7.104, -4.732], [3.076, 7.105, -4.732], [4.614, 9.767, -2.836], [1.538, 9.767, -2.836], [0.0, 1.776, -2.836], [4.614, 4.44, -2.836], [3.076, 1.776, -2.836], [1.538, 4.44, -2.836], [0.0, 7.103, -2.836], [3.076, 7.103, -2.836], [0.0, 0.0, -2.205], [3.076, 0.0, -2.205], [1.538, 2.664, -2.205], [0.0, 5.327, -2.205], [4.614, 2.664, -2.205], [3.076, 5.327, -2.205], [1.538, 7.991, -2.205], [4.614, 7.991, -2.205], [0.0, 0.0, -0.312], [3.076, 0.0, -0.312], [1.538, 2.664, -0.312], [0.0, 5.327, -0.312], [4.614, 2.664, -0.312], [3.076, 5.327, -0.312], [1.538, 7.991, -0.312], [4.614, 7.991, -0.312], [4.614, 9.767, 0.312], [1.538, 9.767, 0.312], [0.0, 1.776, 0.312], [4.614, 4.44, 0.312], [3.076, 1.776, 0.312], [1.538, 4.44, 0.312], [0.0, 7.103, 0.312], [3.076, 7.103, 0.312], [4.614, 9.767, 2.199], [1.538, 9.767, 2.199], [0.0, 1.776, 2.199], [4.614, 4.44, 2.199], [3.076, 1.776, 2.199], [1.538, 4.44, 2.199], [0.0, 7.103, 2.199], [3.076, 7.103, 2.199], [3.076, 8.879, 2.83], [0.0, 8.879, 2.83], [4.614, 0.888, 2.83], [3.076, 3.552, 2.83], [1.538, 0.888, 2.83], [0.0, 3.552, 2.83], [4.614, 6.215, 2.83], [1.538, 6.215, 2.83], [3.076, 8.882, 4.729], [0.0, 8.878, 4.728], [4.616, 0.89, 4.73], [3.076, 3.554, 4.73], [1.54, 0.891, 4.729], [0.0, 3.553, 4.727], [4.613, 6.217, 4.728], [1.538, 6.217, 4.73], [4.616, 9.768, 5.348], [1.536, 9.77, 5.349], [0.002, 1.778, 5.35], [4.616, 4.441, 5.349], [3.078, 1.778, 5.35], [1.536, 4.44, 5.35], [-0.002, 7.102, 5.351], [3.076, 7.106, 5.348], [4.616, 4.442, 7.242], [3.075, 7.109, 7.242], [1.535, 4.438, 7.244], [4.617, 9.766, 7.242], [1.532, 9.772, 7.243], [3.083, 1.774, 7.247], [0.007, 1.777, 7.247], [6.149, 7.101, 7.248], [3.074, 5.328, 7.859], [4.623, 2.668, 7.87], [1.532, 7.995, 7.864], [3.079, 10.648, 7.864], [4.614, 7.994, 7.875], [1.546, 2.664, 7.876], [0.001, 5.326, 7.882], [6.145, 10.66, 7.881], [3.066, 5.328, 9.741], [4.63, 2.673, 9.769], [3.079, 10.635, 9.756], [1.525, 8.002, 9.76], [4.611, 7.994, 9.784], [1.558, 2.662, 9.78], [6.13, 0.014, 9.79], [-0.001, 5.323, 9.795], [3.065, 7.103, 10.368], [3.101, 1.759, 10.372], [1.528, 9.78, 10.382], [4.592, 4.449, 10.413], [6.15, 7.108, 10.412], [0.015, 1.793, 10.434], [1.551, 4.438, 10.426], [4.606, 9.76, 10.45], [2.773, 6.82, 12.71], [3.497, 1.257, 12.677], [4.12, 4.456, 12.823], [1.256, 9.855, 12.785], [0.3, 2.199, 12.883], [0.115, 7.124, 12.875], [1.406, 4.524, 12.884], [4.756, 9.615, 12.938], [1.861, 0.924, 14.596], [4.491, 6.456, 14.56], [2.083, 8.322, 14.62], [4.447, 2.638, 14.544], [0.084, 4.555, 15.136], [5.574, 0.562, 15.474], [5.657, 8.547, 15.427], [2.692, 6.392, 16.403], [2.798, 9.958, 16.482], [2.632, 2.828, 16.339], [5.09, 6.399, 17.434], [5.041, 9.924, 17.717], [5.1, 2.843, 17.334], [1.198, 8.173, 17.538], [1.219, 1.044, 17.595], [1.243, 4.621, 17.479], [3.533, 8.069, 18.776], [3.624, 1.214, 18.744], [3.687, 4.564, 18.628], [0.472, 6.394, 19.53], [0.604, 9.906, 19.638], [0.354, 2.813, 19.511], [4.285, 6.272, 20.727], [4.274, 9.971, 20.663], [4.292, 2.842, 20.919], [1.949, 8.087, 20.877], [1.942, 1.138, 20.751], [1.951, 4.547, 20.555], [5.625, 8.14, 21.86], [5.778, 1.014, 21.962], [5.876, 4.602, 21.95], [2.603, 6.191, 22.747], [2.652, 10.032, 22.733], [2.509, 2.863, 22.814], [5.027, 6.365, 23.93], [5.048, 9.913, 23.952], [4.939, 2.812, 23.955], [1.166, 8.138, 23.806], [1.117, 1.07, 24.099], [1.097, 4.563, 24.156], [3.434, 8.137, 24.912], [3.542, 1.012, 25.062], [3.55, 4.605, 25.088]]}, "structure_relaxed_in_r2scan": {"lattice_angstrom": [[6.152, 0.0, 0.0], [0.0, 10.655, 0.0], [0.156, 0.163, 40.953]], "species": ["Ga", "Ga", "Ga", "Au", "Au", "Au", "Au", "Au", "Au", "Ga", "Ga", "Ga", "Ga", "Ga", "Ga", "C", "C", "C", "C", "C", "C", "C", "C", "Si", "Si", "Si", "Si", "Si", "Si", "Si", "Si", "C", "C", "C", "C", "C", "C", "C", "C", "Si", "Si", "Si", "Si", "Si", "Si", "Si", "Si", "C", "C", "C", "C", "C", "C", "C", "C", "Si", "Si", "Si", "Si", "Si", "Si", "Si", "Si", "C", "C", "C", "C", "C", "C", "C", "C", "Si", "Si", "Si", "Si", "Si", "Si", "Si", "Si", "C", "C", "C", "C", "C", "C", "C", "C", "Si", "Si", "Si", "Si", "Si", "Si", "Si", "Si", "C", "C", "C", "C", "C", "C", "C", "C", "Si", "Si", "Si", "Si", "Si", "Si", "Si", "Si", "C", "C", "C", "C", "C", "C", "C", "C", "Si", "Si", "Si", "Si", "Si", "Si", "Si", "Si", "C", "C", "C", "C", "C", "C", "C", "C", "Si", "Si", "Si", "Si", "Si", "Si", "Si", "Si", "C", "C", "C", "C", "C", "C", "C", "C", "Si", "Si", "Si", "Si", "Si", "Si", "Si", "Si", "Ga", "Ga", "Ga", "Ga", "Ga", "Ga", "Au", "Au", "Au", "Au", "Au", "Au", "Ga", "Ga", "Ga", "Ga", "Ga", "Ga", "Au", "Au", "Au", "Au", "Au", "Au", "Ga", "Ga", "Ga", "Ga", "Ga", "Ga", "Au", "Au", "Au", "Au", "Au", "Au", "Ga", "Ga", "Ga", "Ga", "Ga", "Ga", "Au", "Au", "Au", "Au", "Au", "Au", "Ga", "Ga", "Ga"], "cartesian_positions_angstrom": [[0.526, 9.327, -14.893], [0.517, 6.645, -14.901], [5.916, 2.681, -14.778], [4.117, 9.63, -14.155], [4.14, 6.355, -14.156], [1.632, 4.517, -14.044], [1.62, 0.82, -14.075], [1.21, 7.968, -12.654], [4.725, 2.678, -12.528], [5.943, 0.23, -12.403], [5.963, 5.092, -12.374], [4.728, 8.001, -12.324], [1.73, 2.658, -12.305], [3.288, 0.31, -12.259], [3.282, 5.052, -12.249], [1.521, 7.99, -10.449], [6.137, 0.008, -10.407], [4.606, 7.996, -10.366], [6.135, 5.318, -10.377], [1.535, 2.662, -10.341], [3.072, 0.019, -10.34], [3.072, 5.313, -10.329], [4.596, 2.666, -10.31], [1.522, 9.759, -9.841], [3.05, 7.11, -9.819], [0.005, 7.102, -9.804], [4.613, 9.774, -9.768], [-0.01, 1.771, -9.77], [1.522, 4.44, -9.76], [4.612, 4.434, -9.726], [3.069, 1.783, -9.72], [3.064, 7.106, -7.902], [1.53, 9.764, -7.913], [-0.003, 7.102, -7.894], [4.611, 9.768, -7.878], [1.529, 4.438, -7.867], [-0.005, 1.774, -7.869], [4.61, 4.438, -7.847], [3.07, 1.778, -7.844], [3.065, 8.877, -7.266], [0.001, 8.876, -7.262], [1.532, 6.218, -7.256], [4.607, 6.223, -7.258], [1.53, 0.876, -7.249], [4.611, 0.885, -7.238], [-0.003, 3.548, -7.233], [3.068, 3.553, -7.229], [3.072, 8.878, -5.359], [-0.001, 8.876, -5.358], [4.613, 0.885, -5.344], [3.073, 3.55, -5.338], [1.534, 0.881, -5.351], [-0.001, 3.547, -5.34], [4.611, 6.219, -5.356], [1.536, 6.214, -5.355], [4.612, 9.764, -4.732], [1.536, 9.764, -4.73], [0.0, 1.772, -4.724], [4.612, 4.443, -4.727], [3.072, 1.772, -4.727], [1.536, 4.441, -4.725], [-0.001, 7.104, -4.731], [3.073, 7.105, -4.732], [4.614, 9.767, -2.836], [1.538, 9.767, -2.836], [0.0, 1.776, -2.836], [4.614, 4.44, -2.836], [3.076, 1.776, -2.836], [1.538, 4.44, -2.836], [0.0, 7.103, -2.836], [3.076, 7.103, -2.836], [0.0, 0.0, -2.205], [3.076, 0.0, -2.205], [1.538, 2.664, -2.205], [0.0, 5.327, -2.205], [4.614, 2.664, -2.205], [3.076, 5.327, -2.205], [1.538, 7.991, -2.205], [4.614, 7.991, -2.205], [0.0, 0.0, -0.312], [3.076, 0.0, -0.312], [1.538, 2.664, -0.312], [0.0, 5.327, -0.312], [4.614, 2.664, -0.312], [3.076, 5.327, -0.312], [1.538, 7.991, -0.312], [4.614, 7.991, -0.312], [4.614, 9.767, 0.312], [1.538, 9.767, 0.312], [0.0, 1.776, 0.312], [4.614, 4.44, 0.312], [3.076, 1.776, 0.312], [1.538, 4.44, 0.312], [0.0, 7.103, 0.312], [3.076, 7.103, 0.312], [4.614, 9.767, 2.199], [1.538, 9.767, 2.199], [0.0, 1.776, 2.199], [4.614, 4.44, 2.199], [3.076, 1.776, 2.199], [1.538, 4.44, 2.199], [0.0, 7.103, 2.199], [3.076, 7.103, 2.199], [3.076, 8.879, 2.83], [0.0, 8.879, 2.83], [4.614, 0.888, 2.83], [3.076, 3.552, 2.83], [1.538, 0.888, 2.83], [0.0, 3.552, 2.83], [4.614, 6.215, 2.83], [1.538, 6.215, 2.83], [3.076, 8.881, 4.73], [0.001, 8.876, 4.729], [4.615, 0.887, 4.73], [3.077, 3.551, 4.731], [1.54, 0.887, 4.73], [0.002, 3.549, 4.728], [4.614, 6.214, 4.73], [1.539, 6.213, 4.731], [4.617, 9.767, 5.35], [1.536, 9.769, 5.352], [0.003, 1.775, 5.351], [4.618, 4.44, 5.349], [3.078, 1.776, 5.351], [1.537, 4.438, 5.35], [0.0, 7.101, 5.351], [3.077, 7.106, 5.349], [4.618, 4.443, 7.244], [3.077, 7.11, 7.246], [1.538, 4.44, 7.242], [4.616, 9.767, 7.242], [1.535, 9.772, 7.25], [3.082, 1.775, 7.248], [0.006, 1.777, 7.246], [6.153, 7.1, 7.249], [3.075, 5.329, 7.859], [4.623, 2.668, 7.87], [1.533, 7.996, 7.872], [3.081, 10.649, 7.87], [4.62, 7.997, 7.876], [1.545, 2.667, 7.872], [0.005, 5.327, 7.884], [6.144, 10.661, 7.88], [3.074, 5.334, 9.748], [4.629, 2.674, 9.772], [3.085, 10.644, 9.772], [1.531, 8.004, 9.776], [4.624, 8.003, 9.789], [1.554, 2.67, 9.782], [6.134, 0.014, 9.794], [0.01, 5.327, 9.806], [3.078, 7.11, 10.356], [3.096, 1.769, 10.376], [1.529, 9.785, 10.387], [4.605, 4.449, 10.398], [6.154, 7.109, 10.433], [0.011, 1.792, 10.425], [1.56, 4.441, 10.423], [4.612, 9.765, 10.456], [2.877, 6.962, 12.703], [3.456, 1.359, 12.709], [4.155, 4.462, 12.784], [1.285, 9.855, 12.792], [0.296, 2.166, 12.861], [0.174, 6.967, 12.903], [1.429, 4.531, 12.896], [4.748, 9.692, 12.951], [1.832, 0.944, 14.609], [4.451, 6.382, 14.585], [2.002, 8.246, 14.624], [4.463, 2.697, 14.569], [0.083, 4.559, 15.196], [5.532, 0.541, 15.435], [5.612, 8.531, 15.389], [2.67, 6.387, 16.43], [2.752, 9.909, 16.434], [2.64, 2.794, 16.365], [5.049, 6.381, 17.455], [4.968, 9.914, 17.682], [5.072, 2.83, 17.387], [1.134, 8.168, 17.512], [1.168, 0.987, 17.546], [1.221, 4.589, 17.506], [3.476, 8.077, 18.765], [3.567, 1.185, 18.72], [3.624, 4.564, 18.66], [0.488, 6.389, 19.512], [0.556, 9.887, 19.604], [0.4, 2.798, 19.512], [4.266, 6.302, 20.669], [4.271, 9.952, 20.637], [4.266, 2.862, 20.81], [1.94, 8.096, 20.871], [1.942, 1.094, 20.751], [1.921, 4.563, 20.65], [5.662, 8.137, 21.876], [5.747, 1.031, 21.925], [5.797, 4.629, 21.955], [2.679, 6.232, 22.755], [2.697, 10.026, 22.72], [2.561, 2.871, 22.765], [5.075, 6.409, 23.928], [5.101, 9.914, 23.922], [4.963, 2.822, 23.869], [1.253, 8.153, 23.818], [1.156, 1.088, 24.026], [1.14, 4.577, 24.092], [3.483, 8.164, 24.981], [3.557, 1.034, 25.027], [3.568, 4.604, 25.061]]}}, {"contact_face": "(001)", "contact_strains_percent": [-0.7, -1.5], "area_angstrom2": 65.5, "formula": "C72Au24Ga27Si72", "electron_barrier_eV": 1.56, "hole_barrier_eV": 1.58, "interface_energy_J_per_m2": 1.64, "rough_electron_barrier_at_the_opposite_face_eV": 2.16, "k_mesh": [4, 4, 1], "largest_force_eV_per_angstrom": 0.087, "relaxation_settled": true, "thickest_mixed_layer_angstrom": 0.0, "contact_atoms": 51, "contact_atoms_over_3.6_angstrom_from_the_semiconductors": 35, "structure_from_the_learned_potential": {"lattice_angstrom": [[6.152, 0.0, 0.0], [0.0, 10.655, 0.0], [1.189, -1.531, 37.515]], "species": ["Ga", "Ga", "Ga", "Au", "Au", "Au", "Au", "Au", "Au", "Ga", "Ga", "Ga", "Ga", "Ga", "Ga", "C", "C", "C", "C", "C", "C", "C", "C", "Si", "Si", "Si", "Si", "Si", "Si", "Si", "Si", "C", "C", "C", "C", "C", "C", "C", "C", "Si", "Si", "Si", "Si", "Si", "Si", "Si", "Si", "C", "C", "C", "C", "C", "C", "C", "C", "Si", "Si", "Si", "Si", "Si", "Si", "Si", "Si", "C", "C", "C", "C", "C", "C", "C", "C", "Si", "Si", "Si", "Si", "Si", "Si", "Si", "Si", "C", "C", "C", "C", "C", "C", "C", "C", "Si", "Si", "Si", "Si", "Si", "Si", "Si", "Si", "C", "C", "C", "C", "C", "C", "C", "C", "Si", "Si", "Si", "Si", "Si", "Si", "Si", "Si", "C", "C", "C", "C", "C", "C", "C", "C", "Si", "Si", "Si", "Si", "Si", "Si", "Si", "Si", "C", "C", "C", "C", "C", "C", "C", "C", "Si", "Si", "Si", "Si", "Si", "Si", "Si", "Si", "C", "C", "C", "C", "C", "C", "C", "C", "Si", "Si", "Si", "Si", "Si", "Si", "Si", "Si", "Ga", "Ga", "Ga", "Ga", "Au", "Au", "Au", "Au", "Au", "Au", "Ga", "Ga", "Ga", "Ga", "Ga", "Au", "Au", "Au", "Au", "Au", "Au", "Ga", "Ga", "Ga", "Ga", "Ga", "Ga", "Au", "Au", "Au", "Au", "Au", "Au", "Ga", "Ga", "Ga"], "cartesian_positions_angstrom": [[0.589, 9.194, -15.068], [0.769, 6.426, -15.411], [5.748, 3.063, -14.837], [4.684, 0.665, -14.502], [4.571, 6.416, -14.121], [1.622, 4.404, -14.061], [1.608, 0.716, -14.005], [1.27, 8.349, -12.638], [4.666, 2.733, -12.527], [1.762, 2.552, -12.316], [3.201, 10.289, -12.36], [4.716, 8.166, -12.351], [5.991, 10.632, -12.328], [6.037, 5.116, -12.358], [3.252, 5.154, -12.334], [1.524, 7.998, -10.435], [1.549, 2.651, -10.352], [3.076, 10.642, -10.372], [4.612, 7.99, -10.358], [6.129, 10.663, -10.345], [3.086, 5.324, -10.37], [6.15, 5.313, -10.376], [4.603, 2.67, -10.335], [3.063, 7.112, -9.831], [-0.01, 1.783, -9.776], [0.003, 7.103, -9.814], [3.087, 1.756, -9.773], [1.529, 9.761, -9.796], [1.547, 4.434, -9.784], [4.601, 9.76, -9.741], [4.612, 4.434, -9.749], [3.065, 7.102, -7.902], [-0.002, 1.778, -7.868], [1.533, 9.762, -7.885], [0.004, 7.103, -7.895], [3.076, 1.764, -7.87], [1.541, 4.435, -7.882], [4.61, 9.763, -7.855], [4.611, 4.441, -7.861], [1.536, 6.214, -7.259], [1.536, 0.88, -7.249], [4.612, 6.223, -7.262], [4.615, 0.885, -7.237], [3.068, 8.871, -7.253], [0.001, 8.874, -7.249], [3.076, 3.542, -7.244], [0.002, 3.554, -7.244], [3.072, 8.877, -5.352], [0.001, 8.877, -5.348], [4.616, 0.887, -5.34], [3.073, 3.551, -5.343], [1.534, 0.887, -5.347], [0.001, 3.553, -5.348], [4.61, 6.219, -5.356], [1.536, 6.215, -5.355], [4.611, 9.763, -4.73], [1.537, 9.766, -4.729], [-0.0, 1.777, -4.726], [4.613, 4.441, -4.732], [3.075, 1.773, -4.728], [1.537, 4.441, -4.728], [-0.002, 7.102, -4.731], [3.073, 7.104, -4.731], [4.614, 9.767, -2.836], [1.538, 9.767, -2.836], [0.0, 1.776, -2.836], [4.614, 4.44, -2.836], [3.076, 1.776, -2.836], [1.538, 4.44, -2.836], [0.0, 7.103, -2.836], [3.076, 7.103, -2.836], [0.0, 0.0, -2.205], [3.076, 0.0, -2.205], [1.538, 2.664, -2.205], [0.0, 5.327, -2.205], [4.614, 2.664, -2.205], [3.076, 5.327, -2.205], [1.538, 7.991, -2.205], [4.614, 7.991, -2.205], [0.0, 0.0, -0.312], [3.076, 0.0, -0.312], [1.538, 2.664, -0.312], [0.0, 5.327, -0.312], [4.614, 2.664, -0.312], [3.076, 5.327, -0.312], [1.538, 7.991, -0.312], [4.614, 7.991, -0.312], [4.614, 9.767, 0.312], [1.538, 9.767, 0.312], [0.0, 1.776, 0.312], [4.614, 4.44, 0.312], [3.076, 1.776, 0.312], [1.538, 4.44, 0.312], [0.0, 7.103, 0.312], [3.076, 7.103, 0.312], [4.614, 9.767, 2.199], [1.538, 9.767, 2.199], [0.0, 1.776, 2.199], [4.614, 4.44, 2.199], [3.076, 1.776, 2.199], [1.538, 4.44, 2.199], [0.0, 7.103, 2.199], [3.076, 7.103, 2.199], [3.076, 8.879, 2.83], [0.0, 8.879, 2.83], [4.614, 0.888, 2.83], [3.076, 3.552, 2.83], [1.538, 0.888, 2.83], [0.0, 3.552, 2.83], [4.614, 6.215, 2.83], [1.538, 6.215, 2.83], [3.074, 8.882, 4.727], [-0.003, 8.879, 4.726], [4.615, 0.89, 4.727], [3.08, 3.55, 4.724], [1.536, 0.889, 4.726], [0.001, 3.554, 4.729], [4.613, 6.217, 4.726], [1.537, 6.218, 4.727], [4.613, 9.768, 5.35], [1.534, 9.768, 5.348], [0.0, 1.779, 5.352], [4.612, 4.442, 5.352], [3.076, 1.775, 5.347], [1.544, 4.44, 5.348], [-0.002, 7.104, 5.351], [3.076, 7.104, 5.349], [3.078, 1.772, 7.235], [1.536, 9.768, 7.239], [1.548, 4.44, 7.238], [3.079, 7.107, 7.24], [-0.0, 7.102, 7.242], [4.612, 9.769, 7.243], [4.611, 4.44, 7.243], [-0.002, 1.784, 7.246], [0.006, 5.316, 7.861], [6.149, 10.662, 7.866], [1.549, 2.665, 7.869], [1.541, 7.991, 7.867], [3.072, 10.656, 7.873], [4.613, 7.993, 7.875], [4.604, 2.667, 7.879], [3.08, 5.337, 7.885], [0.016, 5.295, 9.743], [1.54, 7.995, 9.757], [1.563, 2.665, 9.76], [3.063, 10.648, 9.765], [6.142, 0.02, 9.764], [4.588, 2.668, 9.777], [4.616, 7.994, 9.778], [3.085, 5.357, 9.789], [0.008, 7.08, 10.342], [-0.002, 1.804, 10.364], [1.513, 9.769, 10.391], [4.612, 9.775, 10.406], [1.566, 4.437, 10.421], [4.618, 4.448, 10.433], [3.071, 1.753, 10.468], [3.075, 7.133, 10.48], [0.227, 6.503, 12.662], [0.217, 2.355, 12.71], [4.426, 9.805, 12.841], [1.613, 9.77, 12.856], [4.61, 4.472, 12.893], [1.696, 4.439, 12.917], [2.996, 1.532, 12.967], [2.992, 7.392, 12.976], [5.978, 8.303, 14.339], [6.014, 0.559, 14.446], [4.379, 2.826, 14.865], [4.388, 6.101, 14.887], [2.258, 0.998, 15.471], [2.268, 7.972, 15.452], [1.58, 4.552, 15.494], [0.272, 9.528, 16.809], [0.182, 2.554, 16.593], [0.123, 6.444, 16.661], [3.148, 9.805, 17.058], [3.094, 2.937, 17.172], [3.078, 6.134, 17.212], [5.08, 0.74, 17.877], [5.137, 4.446, 17.966], [4.843, 8.047, 18.192], [1.317, 9.726, 19.193], [1.211, 2.663, 19.033], [0.983, 6.258, 19.111], [3.102, 0.944, 19.482], [3.066, 4.611, 19.685], [2.993, 7.725, 19.953], [-0.175, 0.921, 20.421], [-0.136, 4.262, 20.536], [-0.146, 8.11, 20.696], [3.91, 9.851, 21.232], [4.026, 2.633, 21.25], [4.457, 6.176, 21.592]]}, "structure_relaxed_in_r2scan": {"lattice_angstrom": [[6.152, 0.0, 0.0], [0.0, 10.655, 0.0], [1.357, -1.652, 37.363]], "species": ["Ga", "Ga", "Ga", "Au", "Au", "Au", "Au", "Au", "Au", "Ga", "Ga", "Ga", "Ga", "Ga", "Ga", "C", "C", "C", "C", "C", "C", "C", "C", "Si", "Si", "Si", "Si", "Si", "Si", "Si", "Si", "C", "C", "C", "C", "C", "C", "C", "C", "Si", "Si", "Si", "Si", "Si", "Si", "Si", "Si", "C", "C", "C", "C", "C", "C", "C", "C", "Si", "Si", "Si", "Si", "Si", "Si", "Si", "Si", "C", "C", "C", "C", "C", "C", "C", "C", "Si", "Si", "Si", "Si", "Si", "Si", "Si", "Si", "C", "C", "C", "C", "C", "C", "C", "C", "Si", "Si", "Si", "Si", "Si", "Si", "Si", "Si", "C", "C", "C", "C", "C", "C", "C", "C", "Si", "Si", "Si", "Si", "Si", "Si", "Si", "Si", "C", "C", "C", "C", "C", "C", "C", "C", "Si", "Si", "Si", "Si", "Si", "Si", "Si", "Si", "C", "C", "C", "C", "C", "C", "C", "C", "Si", "Si", "Si", "Si", "Si", "Si", "Si", "Si", "C", "C", "C", "C", "C", "C", "C", "C", "Si", "Si", "Si", "Si", "Si", "Si", "Si", "Si", "Ga", "Ga", "Ga", "Ga", "Au", "Au", "Au", "Au", "Au", "Au", "Ga", "Ga", "Ga", "Ga", "Ga", "Au", "Au", "Au", "Au", "Au", "Au", "Ga", "Ga", "Ga", "Ga", "Ga", "Ga", "Au", "Au", "Au", "Au", "Au", "Au", "Ga", "Ga", "Ga"], "cartesian_positions_angstrom": [[0.472, 9.228, -15.003], [0.629, 6.343, -15.364], [6.519, 2.541, -15.343], [4.693, 0.805, -14.578], [4.509, 6.382, -14.064], [1.524, 4.367, -14.001], [1.638, 0.693, -13.958], [1.404, 8.173, -12.648], [4.622, 2.58, -12.501], [1.85, 2.574, -12.271], [3.236, 10.309, -12.352], [4.796, 8.18, -12.323], [5.974, 10.615, -12.342], [5.893, 5.033, -12.332], [2.886, 5.621, -12.313], [1.529, 7.994, -10.415], [1.559, 2.659, -10.339], [3.094, 10.64, -10.363], [4.618, 7.995, -10.342], [6.142, 10.665, -10.354], [3.053, 5.357, -10.366], [6.128, 5.318, -10.378], [4.608, 2.684, -10.351], [3.072, 7.128, -9.783], [0.005, 1.784, -9.783], [-0.003, 7.098, -9.801], [3.088, 1.756, -9.762], [1.539, 9.77, -9.801], [1.524, 4.445, -9.773], [4.618, 9.762, -9.727], [4.589, 4.456, -9.771], [3.066, 7.116, -7.879], [-0.003, 1.782, -7.878], [1.535, 9.763, -7.887], [0.006, 7.102, -7.888], [3.082, 1.771, -7.867], [1.532, 4.442, -7.878], [4.617, 9.768, -7.848], [4.599, 4.445, -7.875], [1.536, 6.218, -7.249], [1.536, 0.885, -7.254], [4.61, 6.224, -7.256], [4.618, 0.888, -7.237], [3.072, 8.882, -7.242], [0.004, 8.873, -7.247], [3.069, 3.55, -7.247], [-0.008, 3.556, -7.251], [3.074, 8.877, -5.346], [0.003, 8.874, -5.348], [4.616, 0.887, -5.343], [3.073, 3.548, -5.35], [1.536, 0.885, -5.352], [-0.003, 3.552, -5.352], [4.613, 6.215, -5.354], [1.538, 6.212, -5.35], [4.615, 9.765, -4.728], [1.538, 9.765, -4.726], [-0.0, 1.777, -4.727], [4.611, 4.439, -4.729], [3.075, 1.774, -4.728], [1.536, 4.439, -4.728], [0.0, 7.101, -4.728], [3.075, 7.102, -4.728], [4.614, 9.767, -2.836], [1.538, 9.767, -2.836], [0.0, 1.776, -2.836], [4.614, 4.44, -2.836], [3.076, 1.776, -2.836], [1.538, 4.44, -2.836], [0.0, 7.103, -2.836], [3.076, 7.103, -2.836], [0.0, 0.0, -2.205], [3.076, 0.0, -2.205], [1.538, 2.664, -2.205], [0.0, 5.327, -2.205], [4.614, 2.664, -2.205], [3.076, 5.327, -2.205], [1.538, 7.991, -2.205], [4.614, 7.991, -2.205], [0.0, 0.0, -0.312], [3.076, 0.0, -0.312], [1.538, 2.664, -0.312], [0.0, 5.327, -0.312], [4.614, 2.664, -0.312], [3.076, 5.327, -0.312], [1.538, 7.991, -0.312], [4.614, 7.991, -0.312], [4.614, 9.767, 0.312], [1.538, 9.767, 0.312], [0.0, 1.776, 0.312], [4.614, 4.44, 0.312], [3.076, 1.776, 0.312], [1.538, 4.44, 0.312], [0.0, 7.103, 0.312], [3.076, 7.103, 0.312], [4.614, 9.767, 2.199], [1.538, 9.767, 2.199], [0.0, 1.776, 2.199], [4.614, 4.44, 2.199], [3.076, 1.776, 2.199], [1.538, 4.44, 2.199], [0.0, 7.103, 2.199], [3.076, 7.103, 2.199], [3.076, 8.879, 2.83], [0.0, 8.879, 2.83], [4.614, 0.888, 2.83], [3.076, 3.552, 2.83], [1.538, 0.888, 2.83], [0.0, 3.552, 2.83], [4.614, 6.215, 2.83], [1.538, 6.215, 2.83], [3.074, 8.878, 4.728], [-0.002, 8.876, 4.728], [4.614, 0.885, 4.728], [3.077, 3.548, 4.727], [1.535, 0.887, 4.727], [0.001, 3.554, 4.729], [4.612, 6.213, 4.729], [1.539, 6.214, 4.728], [4.613, 9.765, 5.35], [1.535, 9.767, 5.347], [-0.002, 1.78, 5.35], [4.612, 4.439, 5.353], [3.076, 1.773, 5.348], [1.542, 4.441, 5.35], [-0.001, 7.1, 5.351], [3.076, 7.104, 5.352], [3.076, 1.769, 7.237], [1.531, 9.768, 7.239], [1.55, 4.442, 7.242], [3.078, 7.108, 7.247], [-0.001, 7.096, 7.246], [4.612, 9.765, 7.245], [4.61, 4.44, 7.248], [-0.004, 1.787, 7.245], [0.006, 5.312, 7.866], [6.146, 10.666, 7.859], [1.549, 2.668, 7.867], [1.536, 7.992, 7.866], [3.071, 10.652, 7.872], [4.615, 7.99, 7.88], [4.598, 2.666, 7.881], [3.082, 5.34, 7.891], [0.017, 5.292, 9.763], [1.531, 7.993, 9.764], [1.561, 2.67, 9.76], [3.063, 10.639, 9.768], [6.138, 0.028, 9.765], [4.582, 2.668, 9.79], [4.622, 7.99, 9.796], [3.092, 5.361, 9.805], [0.008, 7.072, 10.345], [-0.003, 1.813, 10.344], [1.505, 9.768, 10.368], [4.615, 9.774, 10.403], [1.574, 4.436, 10.41], [4.621, 4.444, 10.438], [3.061, 1.742, 10.468], [3.07, 7.143, 10.476], [0.353, 6.501, 12.681], [0.286, 2.34, 12.672], [4.444, 9.827, 12.819], [1.529, 9.796, 12.807], [4.654, 4.474, 12.893], [1.804, 4.411, 12.901], [2.935, 1.468, 12.947], [2.969, 7.472, 12.94], [5.97, 8.332, 14.315], [5.962, 0.616, 14.414], [4.312, 2.789, 14.839], [4.328, 6.163, 14.824], [2.186, 1.004, 15.462], [2.205, 7.958, 15.411], [1.766, 4.5, 15.483], [0.144, 9.764, 16.79], [0.174, 2.614, 16.513], [0.179, 6.423, 16.489], [3.097, 9.775, 17.014], [3.087, 2.829, 17.185], [3.102, 6.143, 17.138], [4.922, 0.936, 17.886], [5.123, 4.496, 17.86], [4.983, 8.0, 18.081], [1.287, 9.647, 19.13], [1.166, 2.729, 18.993], [1.085, 6.258, 18.936], [2.989, 0.939, 19.579], [3.136, 4.576, 19.613], [3.058, 7.76, 19.711], [-0.204, 0.9, 20.332], [-0.105, 4.487, 20.433], [-0.079, 7.911, 20.639], [4.07, 9.727, 21.075], [4.289, 2.74, 21.242], [4.303, 6.191, 21.646]]}}], "notes_on_the_results": {"notes": ["the search could add or remove atoms at the chemical potentials given, as if from a reservoir, and the interface energy includes what that gained; had the two crystals been their only source, with pure elements left over, the same cells would give 1.68 J/m², or less if those elements reacted in turn"]}, "run_times": ["structure search with the learned potential PET-MAD, 2 runs (195 to 210 atoms): 983 to 1,348 s each on 16 vCPUs (AMD EPYC).", "r²SCAN relaxation in our DFT code, 2 runs (195 to 210 atoms): 190 to 374 s each on 16 vCPUs (AMD EPYC).", "r²SCAN single point in our DFT code (210 atoms): 1,314 s on 16 vCPUs (AMD EPYC).", "r²SCAN single point in our DFT code (195 atoms): 207 s on 16 vCPUs (AMD EPYC)."]}